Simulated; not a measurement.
{"formula": "Ca2NF", "space_group": "Fd-3m", "property": "point defect", "of": {"defect": "interstitial Ca"}, "method": {"name": "r²SCAN supercell at one k-point, searched from several starting structures in PBEsol, relaxed in VASP, given its energies by single points in our DFT code, corrected for its size, and set against HSE06's band edges", "program": "VASP 6.6.1 for the supercells' structures, with our DFT code for their energies, our DFT code for the band edges and the permittivity, and pydefect 0.10.1 for the correction", "known_error": "This sort of defect wasn't checked systematically, but donors' levels deeper than 0.1 eV were 0.4 eV from measured ones on average, and anion vacancies' 0.6 eV; formation energies were 0.5 eV off for Schottky and Frenkel pairs, nearly all in halides, and a like calculation of neutral oxygen vacancies was 0.8 eV off. All those tests but the oxygen vacancies' had VASP's energies for the supercells, and not our DFT code's. The cells weren't relaxed again in our DFT code, which would usually change the energies only slightly."}, "notes": ["F₂ and N₂ are taken as no richer than at 1000 K and 1 bar, and all else is at 0 K.", "Only its likeliest places were calculated, so a lower one may have been missed. Only the nearest neighbours are listed, so longer bonds may be left out. HSE06 often makes so wide a gap too narrow, by a few tenths of an eV or, in the widest, by over 2 eV, so levels may lie further from one edge or both than is given, and one just inside the true gap may be missed. The edges' error also passes into the formation energies of charged states, and of those with a shallow or localised carrier.", "The remaining notes are on the crystal's structure and ground state.", "The gap in r²SCAN is typically 20 to 30% too narrow, by our tests."], "caution": "Some of these results are doubtful; see the notes after them.", "values": {"host_band_gap_eV": 3.0, "stable_charges": [2], "further_charges_may_be_stable": true, "transition_levels": [], "formation_energy_with_fermi_level_at_valence_band_top_eV": {"+2": 1.71}, "formation_energy_with_fermi_level_in_mid_gap_eV": 4.71, "growth_for_these_energies": {"favours_the_defect": "most", "chemical_potentials_from_elements_at_0_K_eV": {"Ca": -0.02}, "in_equilibrium_with": ["solid CaF₂ from the Materials Project", "solid Ca₂N from the Materials Project"]}, "opposite_growth": {"chemical_potentials_from_elements_at_0_K_eV": {"Ca": -1.1}, "in_equilibrium_with": ["N₂ gas at 1000 K and 1 bar", "solid CaF₂ from the Materials Project"], "adds_to_formation_energy_eV": 1.08}}, "structure": {"origin_choice": 2, "cell": {"a": 9.93}, "sites": [["Ca", "32e", 0.2396, 0.2396, 0.2396], ["N", "16c", 0, 0, 0], ["F", "16d", 0.5, 0.5, 0.5]], "relaxed_in": "r²SCAN", "starting_structure": "a calculated one from the Open Quantum Materials Database"}, "ground_state": {"method": "r²SCAN", "program": "our DFT code", "energy_above_hull_meV_per_atom": 0, "magnetic_order": "none"}, "notes_on_the_results": {"notes": ["Charges from +2 to −4 were calculated, in a supercell of 64 atoms whose images lie 9.9 Å apart. There, at one mean-value k-point, away from Γ, VASP relaxed 19 defect structures with PBEsol, and then, with r²SCAN, the best at each charge that the defect held. A relaxation stops, often at its first step in the second functional, once it is predicted to gain under 4 meV more in the first or 8 meV in the second, and that gain is counted. One that runs out of steps may have up to 50 meV left. The size correction (after Kumagai and Oba) uses a static permittivity of 17.0.", "Aligned by the mean electrostatic potential, HSE06's valence-band top lies 0.48 eV below r²SCAN's, and its conduction-band bottom 0.24 eV above r²SCAN's, whose gap is 2.27 eV with the supercell's settings. Unless it is said below, a deep level stays put while those edges move, so its depth changes by that edge's shift.", "The formation energies and levels are from single points in our DFT code with r²SCAN, at the same k-point, on the structures that VASP relaxed: the perfect cell's and the defect's at charges of +2, +1, 0, −1, −2, −3 and −4. The elements' energies are our DFT code's too, as the chemical potentials are. The structures, the spins, the orbitals that decide which states count and the relaxation that follows a capture are VASP's. So are r²SCAN's own gap and band edges above.", "At a charge of +2, it has 4 N at 2.18 Å and 4 Ca at 2.45 Å. At a charge of −1, with one unpaired electron and 33% of the atoms' spin on one Ca, it has 2 N at 2.21 Å and 4 Ca at 2.60 to 2.65 Å, and 2 F atoms have moved 2.2 Å away from it.", "From its element at 0 K, whatever else that would form, it costs 0.02 eV less.", "The following capture's numbers are only for information, and aren't settled, since the energy of one of its two charges isn't. At a charge of +1 the defect can capture a hole from the valence-band top, which frees 1.82 eV. The atoms then move, by 4.8 amu^½ Å in mass-weighted distance, and give 1.23 eV to phonons, so the emission peaks at 0.59 eV. Of that relaxation, 0.18 eV is the correction for the cell's size, mostly for the ions' polarisation beyond it. The motion and its forces are only those within the cell. By the forces that set off that motion, the phonons' mean energy is 26 meV, and so the Huang–Rhys factor is 48. That makes the band 0.42 eV wide at half its height in the cold, and 0.62 eV at 300 K. The two states' parabolas cross 0.07 eV up, which is the classical barrier to capture without light. Any error in HSE06's gap passes into these energies. This capture is at the level (+2/+1), 1.82 eV above the valence-band top and 1.18 eV below the conduction-band bottom. That isn't among the levels above, since the state at a charge of +1 misses being stable by 0.25 eV where it comes nearest. In that state, with one unpaired electron and 36% of the atoms' spin on one Ca, it has 4 N at 2.17 to 2.25 Å and 4 Ca at 2.46 to 2.51 Å.", "At a charge of −1 the defect has more electrons than its kind usually holds. The extra electrons may be trapped on the host's atoms beside it, and no run shows whether they would be lower if trapped far away.", "These further numbers aren't settled. By r²SCAN's own states, at +2, +1, 0, −1, −2, −3 and −4, (0/−1) lies 0.27 eV inside the valence band, and (+2/−1) lies 1.43 eV below the conduction-band bottom.", "A charge more negative than 0 would be unusual for this defect, and isn't counted. Whether a charge more negative than +2 is stable isn't known, since that turns on an energy that this method can't give.", "These numbers aren't settled, and are only for information. With the Fermi level at the valence-band top, the formation energy came out at 3.52 eV at a charge of +1, 6.40 eV at −1, 9.56 eV at −2, 12.68 eV at −3 and 16.44 eV at −4. Counted from the valence-band top, the runs put the level (+2/−1) at 1.56 eV.", "Another form of this crystal is 4 meV per atom lower, so this one may be unstable to a distortion that this supercell can't hold."]}, "run_times": {"this_property": ["Our DFT code, r²SCAN single point, 9 runs: from 9 s (16 atoms, 4×4×4 k-mesh) to 4.2 min (65 atoms, 1 k-point, spin-polarised, charged cell) on 4 vCPUs, summing to 14 min.", "Our DFT code, HSE06 single point (16 atoms, 4×4×4 k-mesh): 20 s on 16 vCPUs (AMD EPYC).", "Our DFT code, r²SCAN single point with band energies (16 atoms, 4×4×4 k-mesh, bands at 4 k-points): 9 s on 4 vCPUs (AMD EPYC).", "Our DFT code, r²SCAN DFPT Γ-point phonons, permittivity and Born charges with their ground state (16 atoms, 4×4×4 k-mesh, further k-points of its own for the field's response): 19 s on 16 vCPUs (AMD EPYC).", "pydefect, finite-size charge corrections, 27 runs: 2 to 3 s each on 4 vCPUs, summing to 56 s.", "Its runs, timed or not, include those on the perfect crystal, and any on an element, but not those behind its hull of competing phases."]}}